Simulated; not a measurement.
{"formula": "Sc4ZrCu5", "space_group": "P4/mmm", "property": "magnetic ground state among collinear orders", "method": {"name": "r²SCAN", "program": "dft", "known_error": "On metals with no moment on V to Ni or in an f shell in our tests, it told rightly whether a magnet has a net moment or is an antiferromagnet in 4 of 7, gave moments to 7 of 18 that have no magnetic order, and made weak magnets' moments several times too large. Its competing phases and elements may have used any of our builds. Put on one zero, their energies agreed within 0.13 meV per atom in nine of ten, but about one magnetic run in fifty ended in another state."}, "notes": ["The moments are spins alone, and a site's is that within a sphere whose radius is about 0.4 of its atom's shortest bond.", "A label such as Cu2 counts that element's sites, in the structure's order.", "r²SCAN can give a metal moments that are too large, or that the real one lacks, and can choose the wrong order."], "caution": "Some of these results are doubtful; see the notes after them.", "values": {"magnetic_order": "antiferromagnetic", "kind_of_order_is_decided_in_this_method": false, "net_moment_μB_per_formula_unit": 0.0, "site_moments_μB": {"Zr": [0.41, -0.41], "Cu2": [0.05, -0.05]}, "list_of_orders": [{"order": "the ground state's order (spins opposed in none of the Zr–Zr pairs at 3.23 Å and all at 16.35 Å)", "energy_meV_per_magnetic_atom": -3.5}, {"order": "parallel spins", "energy_meV_per_magnetic_atom": 0}, {"order": "spins opposed in 1/4 of the Zr–Zr pairs at 3.23 Å and none at 16.35 Å (0.3 μB on Zr)", "energy_meV_per_magnetic_atom": 17.7}, {"order": "spins opposed in half of the Zr–Zr pairs at 3.23 Å and all at 16.35 Å (0.2 μB on Zr)", "energy_meV_per_magnetic_atom": 25}]}, "structure": {"cell": {"a": 3.234, "c": 16.275}, "sites": [["Sc", "2g", 0, 0, 0.2018], ["Sc", "2g", 0, 0, 0.4005], ["Zr", "1a", 0, 0, 0], ["Cu", "1d", 0.5, 0.5, 0.5], ["Cu", "2h", 0.5, 0.5, 0.1035], ["Cu", "2h", 0.5, 0.5, 0.3008]], "relaxed_in": "r²SCAN", "starting_structure": "a calculated one from the Alexandria database"}, "ground_state": {"method": "r²SCAN", "program": "dft", "energy_above_hull_meV_per_atom": 13}, "notes_on_the_results": {"notes": ["By their coarse meshes of k-points, the list's energies can be several meV off.", "The magnetic order is undecided, since the lowest states are too close to rank with confidence. One of them has a net moment of 0.8 μB per formula unit, and the values are for another. Spins are parallel out to 16.17 Å, and opposed in all of the Zr–Zr pairs at 16.27 Å and in none at 16.49 Å. The spins form alternating (001) layers, 16.3 Å apart.", "This is the lowest state found from eight collinear starts. The list's distances and energies, per Zr, are from rougher runs with fewer k-points, on the structure relaxed from parallel spins. With the two compared states relaxed and with the full k-points, this state lies 2.5 meV per Zr below parallel spins. The list leaves out further states, from +25 up."]}}